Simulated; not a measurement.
{"film": "amorphous In–Ga oxide (In:Ga = 1:2)", "defect": "an oxygen vacancy", "method": "Plane-wave PAW DFT in VASP 6.6.1, with the potentials In_d, Ga_d_GW, Zn, O and H, at 450 eV, in a periodic amorphous cell of about 72 metal atoms, made self-consistent at the one k-point (¼, ¼, ¼). Each run begins with a rough one in PBEsol, which in a charged cell gives a BRMIX warning, as it starts from neutral atoms. Every run is a single point at a structure that r²SCAN relaxed in our DFT code, in a cell that a learned potential had quenched. A defect's structure is a minimum from a search about one site. It needn't be the lowest there, nor its charge the stable one. The cell has one defect for about 100 O, and a uniform background cancels any charge. Its O are matched to the perfect film's by the least movement, which also names any vacant site, and a distance from the defect is from the nearest of that site and its H. r²SCAN and LAK are meta-GGAs, and HSE06 is a screened hybrid. A shift is a core electron's binding energy, as XPS sees it, less its element's mean in the perfect cell. An initial-state shift has no hole, and is that of the depth of r²SCAN's 1s level, for the metals too. A shift with the hole comes from the cost in total energy of taking an electron from one atom's O 1s, In 3d, Ga 2p or Zn 2p shell and out of the cell, while the valence electrons relax, without spin, and the atoms and the other core electrons are held. That cost less the 1s level's depth is set against its mean over eight O, or two atoms of that metal, drawn at random from the perfect cell, and the difference is added to the initial-state shift. A defect's cell is aligned with the perfect one on the levels of the half of the atoms that lie furthest from the defect. The atoms described are any hydroxyl's O, the nearest metal to any H on metal and, where electrons are trapped, the nearby metal or pair of metals whose spheres gain most s electrons in r²SCAN. Beside an H, those must also match the metals that hold the electrons in our DFT code. If that leaves no O or no metal, the most changed one is added, which is that within 4 Å whose 1s level the defect moves most, up or down. In, Ga and Zn count as bonded to O within 2.65, 2.35 and 2.5 Å, and to H within 2.45, 2.2 and 2.25, and H to O within 1.3.", "film's_making": "The film is modelled by 8 cubic, periodic and stoichiometric cells of 180 atoms, with no surface and no hydrogen of their own. A learned potential cooled each from a melt, at 10 K/ps from 1,900 to 700 K, at no pressure. r²SCAN relaxed the cells to zero pressure, though a cube keeps a shear stress of about 1 GPa, and aged them: it put a vacancy (neutral, and +2) or a proton at each O, or a hydride beside each metal atom, relaxed, undid that and relaxed again, and kept any form that was over 0.04 eV lower with no O–O or metal–metal bond. A wider search can still find lower ones. A sputtered or ALD film isn't made so, and its structure may differ.", "known_errors": "An initial-state shift can have the wrong sign beside a defect: in our first 450 or so defects, r²SCAN's hole added 0.4 to 1.0 eV at a hydroxyl, and took 0.3 to 1.0 eV from a metal with trapped electrons, 0.2 ± 0.1 from a hydride's metal and 0.1 ± 0.2 from an O beside a vacancy. Beside a charged defect that was alone, with no free carriers, the shifts would be roughly 0.2 eV higher for each positive charge and lower for each negative one, which can be 100% of them, and that isn't added. The few drawn atoms leave the zero of the shifts with a hole unsure by about 0.04 eV, or 8% of a shift of 0.5 eV. In five defects' cells, a cutoff of 600 eV or four k-points moved r²SCAN's shifts by at most 0.01 eV, or 2% of their mean size. Between gases, such shifts were within about 5% of those of PySCF with all electrons, though each metal had only two or three gases. No larger cell was tried, and no second code has repeated a film.", "lab_check": "Against hydroxyls' measured O 1s shifts in eight crystalline hydroxides and oxyhydroxides, r²SCAN's were 14% (0.16 eV) off on average, mostly too small, which passes our bar of 25%. LAK's and HSE06's were 12% off. In amorphous InGaZnO₄, ZnGa₂O₄ and ZnAl₂O₄, seven separations of O 1s from a metal's line, less the same in that metal's own oxide, were 92% (0.23 eV) off in r²SCAN, which misses that bar, though the sources themselves scatter by 0.1 to 0.3 eV. The shifts of metal–metal bonds in GaSe and InSe had the right sign and were 33% too small, but are too few for a test. No shift at a vacancy or a hydride was checked.", "series": "XPS shifts: oxygen vacancies in amorphous In–Ga oxide (In:Ga = 1:2)", "cell": {"name": "cell 1, site 152", "atoms_with_no_defect": "In24 Ga48 O108", "side_Å": 13.02, "film's_density_g/cm³": 5.82}, "charge": "0", "metals_about_the_vacant_site_in_the_perfect_film": "InGa2", "atoms_within_4_Å_of_the_defect_or_described_below,_by_their_numbers_in_this_cell,_xyz_in_Å": "the vacant site: 0.00 0.00 0.00; Ga 52: 0.22 0.09 1.42; O 137: -1.52 0.31 0.78; Ga 27: -1.70 0.05 -1.13; In 2: 1.97 0.57 -0.36; O 107: -0.44 -1.18 -1.95; O 94: 1.07 2.56 -0.54; O 124: 0.24 1.83 2.23; O 132: 0.16 -1.27 2.70; O 136: 2.06 0.15 -2.33; O 77: -0.43 -3.10 0.18; O 110: -1.31 1.33 -2.56; Ga 35: -1.00 3.00 1.33; Ga 38: 0.46 -3.04 -1.52; O 91: -2.85 -1.79 -1.12; O 90: -3.41 0.83 -0.88; O 176: -1.75 3.23 -0.34; O 149: 2.26 -2.63 -1.33; Ga 61: -3.26 -0.12 1.76; Ga 42: -2.27 -2.93 0.23; O 159: -2.64 -1.96 1.78; In 7: -0.40 3.24 -1.94; In 13: 0.80 -0.54 -3.72", "atoms": [{"line": "O 1s of atom 90", "is": "the most changed O within 4 Å", "neighbours_(and_how_many_O_each_metal_has)": "Ga at 1.90 Å (5 O), In at 2.04 Å (6 O), In at 2.07 Å (5 O)", "from_the_defect_Å": 3.62, "in_the_perfect_film": "Ga at 2.05 Å (5 O), In at 2.13 Å (4 O), Ga at 2.14 Å (6 O), In at 2.17 Å (6 O)", "moved_from_there_Å": 0.61, "initial-state_shift_in_r²SCAN_eV": -0.45, "of_which_the_change_from_the_perfect_film_eV": -0.81, "shift_with_the_hole_eV": {"r²SCAN": -0.48, "LAK": -0.51, "HSE06": -0.48}}, {"line": "In 3d of atom 2", "is": "a metal with a share of the trapped electrons", "neighbours": "O at 2.02, 2.12 and 2.19 Å; nearest metal Ga at 2.54 Å", "from_the_defect_Å": 2.08, "in_the_perfect_film": "O at 2.05, 2.05, 2.15, 2.15 and 2.28 Å; nearest metal Ga at 3.02 Å", "moved_from_there_Å": 0.26, "s_electrons_gained_in_r²SCAN": 0.16, "initial-state_shift_in_r²SCAN_eV": 0.04, "of_which_the_change_from_the_perfect_film_eV": 0.15, "shift_with_the_hole_eV": {"r²SCAN": -0.3, "LAK": -0.38, "HSE06": -0.32}}, {"line": "Ga 2p of atom 52", "is": "a metal with a share of the trapped electrons", "neighbours": "O at 1.87, 1.88 and 1.92 Å; nearest metal In at 2.54 Å", "from_the_defect_Å": 1.44, "in_the_perfect_film": "O at 1.81, 1.84, 1.85 and 1.86 Å; nearest metal Ga at 2.93 Å", "moved_from_there_Å": 0.57, "s_electrons_gained_in_r²SCAN": 0.09, "initial-state_shift_in_r²SCAN_eV": 0.47, "of_which_the_change_from_the_perfect_film_eV": 0.43, "shift_with_the_hole_eV": {"r²SCAN": 0.06, "LAK": 0.03, "HSE06": 0.05}}], "other_atoms_within_4_Å": {"columns": "the atom (and its neighbours), its distance from the defect in Å, its initial-state shift in r²SCAN, and the change in that from the perfect film, in eV", "rows": ["O 137 (Ga3) 1.74 0.56 0.15", "Ga 27 (5 O) 2.04 0.40 0.06", "O 107 (In2Ga2) 2.32 -0.27 0.13", "O 94 (In2Ga) 2.82 -0.21 0.17", "O 124 (Ga3, was InGa2) 2.89 0.63 0.31", "O 132 (In2Ga2, was InGa2) 2.99 0.84 0.21", "O 136 (In2Ga) 3.11 -1.03 0.09", "O 77 (InGa2) 3.13 0.19 -0.11", "O 110 (In2Ga) 3.17 0.01 -0.11", "Ga 35 (4 O) 3.43 0.42 0.27", "Ga 38 (5 O) 3.43 -0.14 0.04", "O 91 (In2Ga2) 3.55 0.28 -0.12", "O 176 (In2Ga) 3.68 0.18 -0.11", "O 149 (InGa2) 3.71 -0.91 -0.02", "Ga 61 (5 O, was 6 O) 3.71 0.43 0.32", "Ga 42 (4 O) 3.72 0.03 -0.07", "O 159 (InGa3, was Ga3) 3.74 0.01 0.06", "In 7 (6 O) 3.80 -0.22 -0.03", "In 13 (5 O) 3.84 -0.51 -0.09"]}, "initial-state_shifts_in_r²SCAN_of_the_cell's_107_O": {"mean_change_from_the_perfect_film_of_the_13_within_4_Å_eV": -0.01, "greatest_eV": {"here": 0.9, "at_the_same_sites_in_the_perfect_film": 0.63}, "number_over_+0.8_eV": {"here": 3, "at_the_same_sites_in_the_perfect_film": 0}}, "mean_seconds_for_one_hole_on_16_vCPUs,_with_the_last_two_starting_from_r²SCAN's_orbitals": {"the start in PBEsol": 284, "r²SCAN": 377, "LAK": 485, "HSE06": 2378}, "run_times": ["r²SCAN ground state, with core levels and field gradients, in VASP, 2 runs (179 to 180 atoms): 533 to 574 s each on 16 vCPUs (AMD EPYC, Intel Xeon).", "single points with a core hole in r²SCAN, then LAK, then HSE06, in VASP, 3 runs (179 atoms): 2,912 to 3,935 s each on 16 vCPUs (Intel Xeon).", "LAK ground state, with core levels and field gradients, in VASP (179 atoms): 1,027 s on 16 vCPUs (AMD EPYC).", "HSE06 ground state, with core levels and field gradients, in VASP (179 atoms): 3,627 s on 16 vCPUs (AMD EPYC)."]}